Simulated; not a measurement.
{"formula": "In2AlP3", "space_group": "I-4m2", "property": "electronic permittivity and Born charges", "method": {"name": "HSE06 perturbation theory, with the ions held, on the structure from r²SCAN", "program": "dft", "known_error": "In our tests of HSE06 on 19 crystals without moments, the electronic permittivity was typically 2% from the measured one, and at worst 35% too low."}, "notes": ["The indices and the reflectance, at normal incidence, hold well below the gap and above the vibrations, and the polarisability is by Clausius and Mossotti's relation. A single permittivity is a mean over directions, and the single index and the reflectance follow from the mean electronic permittivity. The principal indices are listed lowest first, and the birefringence is their spread.", "Tensors have x along a and y in the plane of a and b, and a Born tensor is that of the atom at its site's listed position, with a row for each direction of the field. An element's sites are numbered in the structure's order.", "The structure's stability wasn't tested in HSE06.", "The remaining notes are on the crystal's structure and ground state.", "The gap in r²SCAN is typically 20 to 30% too narrow, by our tests."], "values": {"electronic_permittivity": 8.39, "refractive_index": 2.9, "principal_refractive_indices": [2.894, 2.894, 2.905], "birefringence": 0.011, "reflectance_below_the_gap": 0.237, "electronic_polarisability_Å3_per_formula_unit": 24.3, "electronic_permittivity_tensor": [[8.37, 0, 0], [0, 8.37, 0], [0, 0, 8.44]], "born_charges_e": [{"site": "In", "mean": 2.51, "tensor": [[2.43, 0, 0], [0, 2.52, 0], [0, 0, 2.59]]}, {"site": "Al", "mean": 2.34, "tensor": [[2.42, 0, 0], [0, 2.42, 0], [0, 0, 2.18]]}, {"site": "P1", "mean": -2.44, "tensor": [[-2.42, 0, 0], [0, -2.42, 0], [0, 0, -2.49]]}, {"site": "P2", "mean": -2.46, "tensor": [[-2.58, 0, 0], [0, -2.37, 0], [0, 0, -2.43]]}]}, "structure": {"cell": {"a": 4.067, "c": 17.308}, "sites": [["In", "4e", 0, 0, 0.3377], ["Al", "2a", 0, 0, 0], ["P", "2c", 0, 0.5, 0.25], ["P", "4f", 0, 0.5, 0.5737]], "relaxed_in": "r²SCAN", "starting_structure": "a calculated one, made by putting other elements into a structure from the Materials Project or the Crystallography Open Database and relaxing it with the learned potential PET-OMat"}, "ground_state": {"method": "r²SCAN", "program": "dft", "energy_above_hull_meV_per_atom": 15, "magnetic_order": "none"}, "run_times": {"this_property": ["HSE06 single point (6 atoms, 36 k-points): 11 s on 16 vCPUs (AMD EPYC).", "HSE06 DFPT permittivity and Born charges with their ground state (6 atoms, 36 k-points, 1,176-point k-mesh for the field's response in a reduced basis, 18-point k-mesh for the exact exchange in that response): 6.8 min on 32 vCPUs (Intel Xeon).", "Together these used 3.7 vCPU-hours."]}}